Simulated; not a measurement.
{"formula": "Cs8Sb2Po", "space_group": "Immm", "property": "electric field gradients and quadrupole couplings", "method": {"name": "r²SCAN+rVV10", "program": "dft", "known_error": "In our tests on 74 crystals, 83 quadrupole couplings of various elements lay typically 10% from the measured ones, and within 25% four times in five, though small ones can be far off."}, "notes": ["The gradients are for atoms at rest. Vzz is the tensor's principal value of largest size. A coupling is the size of eQVzz/h, for the isotope's tabulated quadrupole moment Q (Stone, IAEA, INDC(NDS)-0833, 2021). A site's number counts its element's sites in the structure's order.", "Spin–orbit coupling is left out, which can move the gradients at and beside Sb and Po. In our tests it moved some heavy elements' by next to nothing, and Bi's in Bi₂Se₃ by over half.", "We haven't compared a gradient at Po with measurement, so the known error doesn't cover it.", "The remaining notes are on the crystal's structure and ground state.", "Nearly all the compounds of Po from which the hull is built are copies of like elements' compounds, so a missing competing phase is likelier than usual.", "Without spin–orbit coupling, a narrow gap in r²SCAN+rVV10 of a compound of Sb, Te, Hg or Tl can be too wide as well as too narrow."], "values": {"sites": {"Cs1": {"Vzz_1e21_V_per_m2": -3.76, "asymmetry": 0.57, "isotope": "133Cs", "quadrupole_coupling_size_MHz": 0.312, "highest_NQR_line_MHz": 0.065}, "Cs2": {"Vzz_1e21_V_per_m2": -3.3, "asymmetry": 0.22, "isotope": "133Cs", "quadrupole_coupling_size_MHz": 0.274, "highest_NQR_line_MHz": 0.058}, "Cs3": {"Vzz_1e21_V_per_m2": 2.54, "asymmetry": 0.01, "isotope": "133Cs", "quadrupole_coupling_size_MHz": 0.21, "highest_NQR_line_MHz": 0.045}, "Sb": {"Vzz_1e21_V_per_m2": -5.38, "asymmetry": 0.07, "Vzz_axis": "along a", "isotope": "121Sb", "quadrupole_coupling_size_MHz": 70.7, "highest_NQR_line_MHz": 21.2}, "Po": {"Vzz_1e21_V_per_m2": 18.2, "asymmetry": 0.13}}}, "structure": {"cell": {"a": 6.309, "b": 9.279, "c": 18.991}, "sites": [["Cs", "4g", 0, 0.2824, 0], ["Cs", "4i", 0, 0, 0.1741], ["Cs", "8l", 0, 0.2308, 0.345], ["Sb", "4j", 0.5, 0, 0.3179], ["Po", "2b", 0, 0.5, 0.5]], "relaxed_in": "r²SCAN+rVV10", "starting_structure": "a guess, made by putting other elements into another crystal's structure, with its cell estimated from like compounds, by learned potentials and a fit to DFT's volumes"}, "ground_state": {"method": "r²SCAN+rVV10", "program": "dft", "energy_above_hull_meV_per_atom": 3, "magnetic_order": "none"}, "notes_on_the_results": {"notes": ["By Löwdin's projections, Sb's p orbital along the axis of Vzz holds 1.31 electrons, and the two across it 1.30 each on average. These counts move charge from anions to cations, so they compare only between sites with like neighbours, and to about 0.03 electron. In our tests an imbalance of under 0.2 electron followed the gradient poorly."]}, "run_times": {"this_property": ["r²SCAN+rVV10 single point with electric field gradients (11 atoms, 64 k-points): 72 s on 4 vCPUs (Intel Xeon).", "r²SCAN+rVV10 single point (11 atoms, 64 k-points): 1.8 min on 4 vCPUs (Intel Xeon).", "Together these used 12 vCPU-minutes."]}}